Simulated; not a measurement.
{"material": "amorphous In₀.₇Sc₀.₃O₁.₂₉N₀.₁₄ on Si", "family": "amorphous insulators on silicon, germanium and other cubic channels", "design": {"channel": "Si", "host": "In", "guest": "Sc", "share": 0.3, "nitrogen": 0.1}, "what": "one periodic stack of amorphous In₀.₇Sc₀.₃O₁.₂₉N₀.₁₄ and Si(001), with two interfaces", "formula": "In37Sc16N9O82Si88", "method": "A stack is periodic, with two abrupt interfaces on Si(001), and has no native oxide, interlayer, hydrogen or fixed charge. The insulator has just enough extra anions to take the electrons of the faces' cut bonds. The insulator was melted and quenched between the faces by the learned potential PET-MAD, with every mass set to 25 u, under restraints that keep the channel whole, its back bonds free of anions, the anions apart and the film unpolarised. Then r²SCAN relaxed it for up to about eight steps at one k-point, with the channel's inner planes held, and lined up the two sides by the potentials at their atoms. The insulator's edges are medians over 6 cells of the glass alone, which PET-MAD quenched and r²SCAN relaxed. They are from PBE0 with 1/ε∞ of exact exchange, in one snapshot of PET-MAD's zero-point and 300 K vibrations. The channel's edges are HSE06's at r²SCAN's lattice, with the valence edge raised as spin–orbit coupling raises r²SCAN's. The code is our DFT code, but for the channel's lattice and spin–orbit shift and the glass's ε∞, which are VASP's.", "check_against_measurements": {"summary": "This method failed its check, against internal photoemission from one group on 12 channels and photoemission from seven groups on silicon. Between channels, a change in the insulator's conduction edge over the channel's valence edge was 0.68 eV off (root mean square), where 0.5 was allowed and predicting no change gives 0.70. A change of insulator was 0.69 eV off for electrons, against 0.64, and 0.87 for holes, against 0.92. Without silica, both were about twice as far off as predicting no change. Against internal photoemission, the conduction edges of insulators other than silica lay 0.5 eV too low on silicon, on average, and 0.5 eV too high on germanium. Barriers for holes were 0.7 eV too high on average, and Al₂O₃'s and HfO₂'s on silicon 0.9 to 2.3 eV too high. Nine of the alloy channels weren't compared, SiGe among them. The channel's gap, which the barrier for electrons subtracts, is unchecked, as are the density, the permittivity and the bonds.", "properties": {}}, "caveats": ["The potential feels no long-range field, and it sets where the ions near the interface end up, and so the interface's dipole. Melting eight pairs again in r²SCAN moved their mean barriers by up to 0.7 eV, and the standard errors leave that out.", "A stack has a gap if r²SCAN gives it over 0.3 eV at its one k-point. The others are averaged in, and the mean is unsound if they are the majority.", "By our own rule, a cell is partly crystallised if its cations' strongest Bragg peak is over half a perfect crystal's. Glassy ones have 0.15 to 0.4 of it, and some lie between.", "The hybrid's gaps of these glasses can miss those of real films by about 2 eV either way. Silica's is 9.9 eV against a measured 8.9 (Afanas'ev and Stesmans, 2000)."], "this_stack": {"electron_barrier_ev": null, "hole_barrier_ev": null, "r2scan_gap_at_one_k_point_ev": 0.091}, "mean_of_all_stacks": {"electron_barrier_ev": null, "hole_barrier_ev": null, "percent_with_a_gap": 20.0}, "partly_crystallised": false, "strongest_bragg_peak_of_the_cations": 0.204, "mean_atom_of_the_channel_faces": {"bonds_to_insulator_anions": 2.062, "bonds_to_insulator_cations": 0.0, "bonds_along_the_face": 0.0, "share_with_under_four_bonds": 0.0}, "largest_force_left_ev_angstrom": 0.179, "quench_ps": 13.8, "structure_from_learned_potential": {"lattice_angstrom": [[10.88, 0.0, 0.0], [0.0, 10.88, 0.0], [0.0, 0.0, 32.61]], "sites_fractional": [["Si", 0.9798, 0.9842, 0.4142], ["Si", 0.2709, 0.2735, 0.4228], ["Si", 0.0269, 0.5161, 0.4219], ["Si", 0.236, 0.7251, 0.4253], ["Si", 0.5353, 0.0151, 0.4206], ["Si", 0.7334, 0.233, 0.4139], ["Si", 0.4972, 0.4692, 0.4246], ["Si", 0.7772, 0.7743, 0.4192], ["Si", 0.1319, 0.377, 0.3774], ["Si", 0.3749, 0.1203, 0.3818], ["Si", 0.1293, 0.8677, 0.3787], ["Si", 0.3847, 0.6211, 0.3824], ["Si", 0.6205, 0.371, 0.3734], ["Si", 0.8755, 0.1249, 0.3727], ["Si", 0.6319, 0.8739, 0.3758], ["Si", 0.8797, 0.6221, 0.3794], ["Si", 0.0038, 0.2542, 0.3345], ["Si", 0.251, 0.9982, 0.3368], ["Si", 0.0013, 0.7473, 0.3352], ["Si", 0.256, 0.5041, 0.3358], ["Si", 0.4939, 0.2445, 0.3344], ["Si", 0.7497, 0.0003, 0.3324], ["Si", 0.4992, 0.7487, 0.3364], ["Si", 0.7512, 0.5006, 0.3355], ["Si", 0.125, 0.125, 0.2919], ["Si", 0.375, 0.375, 0.2919], ["Si", 0.125, 0.625, 0.2919], ["Si", 0.375, 0.875, 0.2919], ["Si", 0.625, 0.125, 0.2919], ["Si", 0.875, 0.375, 0.2919], ["Si", 0.625, 0.625, 0.2919], ["Si", 0.875, 0.875, 0.2919], ["Si", 0.0, 0.0, 0.2502], ["Si", 0.25, 0.25, 0.2502], ["Si", 0.0, 0.5, 0.2502], ["Si", 0.25, 0.75, 0.2502], ["Si", 0.5, 0.0, 0.2502], ["Si", 0.75, 0.25, 0.2502], ["Si", 0.5, 0.5, 0.2502], ["Si", 0.75, 0.75, 0.2502], ["Si", 0.125, 0.375, 0.2085], ["Si", 0.375, 0.125, 0.2085], ["Si", 0.125, 0.875, 0.2085], ["Si", 0.375, 0.625, 0.2085], ["Si", 0.625, 0.375, 0.2085], ["Si", 0.875, 0.125, 0.2085], ["Si", 0.625, 0.875, 0.2085], ["Si", 0.875, 0.625, 0.2085], ["Si", 0.0, 0.25, 0.1668], ["Si", 0.25, 0.0, 0.1668], ["Si", 0.0, 0.75, 0.1668], ["Si", 0.25, 0.5, 0.1668], ["Si", 0.5, 0.25, 0.1668], ["Si", 0.75, 0.0, 0.1668], ["Si", 0.5, 0.75, 0.1668], ["Si", 0.75, 0.5, 0.1668], ["Si", 0.125, 0.125, 0.1251], ["Si", 0.375, 0.375, 0.1251], ["Si", 0.125, 0.625, 0.1251], ["Si", 0.375, 0.875, 0.1251], ["Si", 0.625, 0.125, 0.1251], ["Si", 0.875, 0.375, 0.1251], ["Si", 0.625, 0.625, 0.1251], ["Si", 0.875, 0.875, 0.1251], ["Si", 0.9919, 0.0016, 0.083], ["Si", 0.2533, 0.2504, 0.0812], ["Si", 0.0061, 0.4939, 0.0835], ["Si", 0.2469, 0.753, 0.0851], ["Si", 0.4968, 0.9985, 0.081], ["Si", 0.7494, 0.2457, 0.0817], ["Si", 0.4979, 0.5014, 0.0819], ["Si", 0.7462, 0.7509, 0.0823], ["Si", 0.1293, 0.3727, 0.0381], ["Si", 0.3723, 0.1236, 0.0367], ["Si", 0.1171, 0.8715, 0.0447], ["Si", 0.3646, 0.6286, 0.0429], ["Si", 0.6234, 0.3737, 0.0407], ["Si", 0.8634, 0.1118, 0.037], ["Si", 0.6118, 0.863, 0.0386], ["Si", 0.8699, 0.614, 0.0454], ["Si", 0.9952, 0.241, 0.996], ["Si", 0.205, 0.0217, 0.0014], ["Si", 0.0085, 0.7227, 0.0055], ["Si", 0.2297, 0.5282, 0.9963], ["Si", 0.5225, 0.2349, 0.9958], ["Si", 0.7103, 0.003, 0.9931], ["Si", 0.4845, 0.7309, 0.9937], ["Si", 0.7833, 0.4626, 0.0005], ["In", 0.0203, 0.0936, 0.8768], ["O", 0.6521, 0.1666, 0.8577], ["O", 0.8942, 0.3625, 0.0036], ["O", 0.1593, 0.557, 0.6454], ["Sc", 0.087, 0.1933, 0.6016], ["In", 0.2249, 0.8544, 0.6168], ["O", 0.1107, 0.8628, 0.6709], ["O", 0.3398, 0.1572, 0.7199], ["In", 0.8062, 0.6804, 0.9315], ["O", 0.0897, 0.668, 0.8152], ["In", 0.6931, 0.3387, 0.8302], ["O", 0.2024, 0.0108, 0.8613], ["In", 0.4055, 0.4017, 0.8287], ["O", 0.4334, 0.046, 0.7951], ["O", 0.8767, 0.884, 0.4294], ["O", 0.1076, 0.1773, 0.7796], ["O", 0.584, 0.2114, 0.7159], ["O", 0.036, 0.4483, 0.7916], ["O", 0.2843, 0.5385, 0.8438], ["O", 0.7779, 0.9255, 0.5547], ["In", 0.8789, 0.3568, 0.6647], ["Sc", 0.949, 0.5673, 0.8408], ["In", 0.8192, 0.8169, 0.7097], ["In", 0.0179, 0.892, 0.9252], ["Sc", 0.493, 0.0509, 0.7364], ["O", 0.5332, 0.7225, 0.526], ["O", 0.1069, 0.1321, 0.0008], ["O", 0.7251, 0.7316, 0.4625], ["O", 0.6818, 0.3861, 0.6329], ["O", 0.7379, 0.1628, 0.5165], ["O", 0.5577, 0.397, 0.7863], ["O", 0.4968, 0.2978, 0.9513], ["O", 0.0114, 0.384, 0.7096], ["O", 0.9614, 0.681, 0.7119], ["O", 0.6589, 0.0062, 0.765], ["In", 0.094, 0.3492, 0.5017], ["O", 0.4604, 0.0224, 0.9105], ["O", 0.3492, 0.2324, 0.8511], ["In", 0.4952, 0.2015, 0.8928], ["O", 0.3806, 0.3728, 0.4311], ["Sc", 0.4058, 0.8628, 0.5124], ["O", 0.1685, 0.7753, 0.899], ["O", 0.8213, 0.177, 0.6738], ["O", 0.0317, 0.063, 0.4514], ["N", 0.6658, 0.7041, 0.7087], ["O", 0.4918, 0.2612, 0.5383], ["In", 0.9766, 0.2788, 0.8201], ["O", 0.4317, 0.809, 0.9553], ["N", 0.416, 0.5172, 0.6115], ["O", 0.9097, 0.9985, 0.8264], ["O", 0.9858, 0.0394, 0.5995], ["In", 0.5213, 0.8071, 0.6821], ["O", 0.621, 0.1236, 0.9886], ["O", 0.5169, 0.9546, 0.467], ["O", 0.988, 0.246, 0.9456], ["O", 0.1279, 0.6235, 0.4366], ["O", 0.2436, 0.2818, 0.5926], ["In", 0.674, 0.5551, 0.6658], ["O", 0.2972, 0.0143, 0.5203], ["O", 0.0506, 0.8532, 0.5169], ["Sc", 0.3234, 0.5549, 0.6789], ["N", 0.1942, 0.9197, 0.7774], ["In", 0.8329, 0.4819, 0.5805], ["N", 0.9039, 0.985, 0.723], ["O", 0.2123, 0.2418, 0.4673], ["O", 0.8335, 0.6408, 0.5452], ["Sc", 0.9141, 0.3923, 0.917], ["O", 0.0335, 0.5155, 0.8972], ["In", 0.6263, 0.5661, 0.7557], ["In", 0.4804, 0.8581, 0.8032], ["In", 0.2355, 0.8195, 0.7228], ["O", 0.248, 0.6276, 0.7326], ["O", 0.5874, 0.9888, 0.6688], ["In", 0.4698, 0.681, 0.5843], ["O", 0.4979, 0.5059, 0.7053], ["N", 0.9282, 0.7805, 0.9668], ["O", 0.5532, 0.6031, 0.9836], ["In", 0.6346, 0.323, 0.497], ["Sc", 0.198, 0.5437, 0.7864], ["O", 0.3728, 0.8229, 0.8549], ["In", 0.0175, 0.9896, 0.7734], ["Sc", 0.3128, 0.9135, 0.9075], ["O", 0.117, 0.6266, 0.9894], ["O", 0.3445, 0.7559, 0.6603], ["O", 0.9309, 0.316, 0.5988], ["O", 0.7768, 0.3092, 0.4526], ["Sc", 0.6872, 0.921, 0.6136], ["O", 0.987, 0.4533, 0.4645], ["O", 0.3068, 0.773, 0.5623], ["O", 0.2079, 0.9646, 0.9558], ["Sc", 0.0196, 0.6707, 0.6526], ["In", 0.2059, 0.5872, 0.9002], ["In", 0.1197, 0.0347, 0.5043], ["O", 0.2998, 0.367, 0.6863], ["O", 0.6338, 0.1262, 0.4315], ["In", 0.6497, 0.9991, 0.5136], ["In", 0.7736, 0.1357, 0.734], ["In", 0.9184, 0.5215, 0.7443], ["O", 0.7623, 0.4515, 0.715], ["O", 0.2901, 0.5103, 0.9512], ["In", 0.6985, 0.6999, 0.8409], ["N", 0.571, 0.4913, 0.4687], ["O", 0.5138, 0.9611, 0.5574], ["In", 0.8513, 0.1389, 0.5659], ["In", 0.162, 0.2791, 0.7266], ["O", 0.6741, 0.4488, 0.5471], ["O", 0.2792, 0.7678, 0.472], ["O", 0.4282, 0.8691, 0.7354], ["O", 0.5484, 0.6785, 0.8007], ["Sc", 0.2714, 0.1039, 0.8119], ["O", 0.6033, 0.7483, 0.6231], ["Sc", 0.4471, 0.3401, 0.7299], ["N", 0.6297, 0.6846, 0.9025], ["O", 0.1046, 0.1663, 0.6655], ["In", 0.3947, 0.1175, 0.5661], ["O", 0.2668, 0.042, 0.6106], ["O", 0.8728, 0.7086, 0.8707], ["O", 0.7975, 0.587, 0.7942], ["O", 0.8467, 0.8667, 0.6434], ["O", 0.809, 0.2197, 0.7898], ["N", 0.8544, 0.3962, 0.8579], ["O", 0.7045, 0.1038, 0.6042], ["In", 0.919, 0.8066, 0.562], ["In", 0.3052, 0.1869, 0.6554], ["O", 0.0418, 0.1913, 0.5353], ["Sc", 0.668, 0.6169, 0.505], ["O", 0.0703, 0.7409, 0.5941], ["In", 0.5302, 0.3739, 0.5892], ["In", 0.5758, 0.5074, 0.9279], ["In", 0.2355, 0.4723, 0.5933], ["O", 0.4714, 0.2102, 0.6238], ["Sc", 0.977, 0.0065, 0.6627], ["In", 0.1868, 0.8205, 0.8334], ["Sc", 0.7297, 0.0401, 0.8214], ["In", 0.5822, 0.8737, 0.9094], ["O", 0.6401, 0.8911, 0.8447], ["O", 0.5443, 0.3988, 0.8756], ["O", 0.1509, 0.5093, 0.5368], ["N", 0.7686, 0.4887, 0.949], ["O", 0.8723, 0.5517, 0.6391], ["O", 0.301, 0.3811, 0.7709], ["In", 0.1599, 0.6997, 0.5247], ["O", 0.7225, 0.9425, 0.9483], ["Sc", 0.6328, 0.1735, 0.654]]}, "structure_after_r2scan": {"lattice_angstrom": [[10.88, 0.0, 0.0], [0.0, 10.88, 0.0], [0.0, 0.0, 32.61]], "sites_fractional": [["Si", 0.9797, 0.9865, 0.4141], ["Si", 0.2701, 0.2763, 0.422], ["Si", 0.0281, 0.519, 0.4213], ["Si", 0.2374, 0.7285, 0.4235], ["Si", 0.5379, 0.0183, 0.4206], ["Si", 0.7351, 0.2374, 0.4136], ["Si", 0.4965, 0.4711, 0.4236], ["Si", 0.7761, 0.7775, 0.4194], ["Si", 0.1304, 0.3782, 0.3769], ["Si", 0.3748, 0.1206, 0.3822], ["Si", 0.1299, 0.8707, 0.3776], ["Si", 0.3848, 0.6234, 0.3803], ["Si", 0.6219, 0.3742, 0.3719], ["Si", 0.8761, 0.1276, 0.3718], ["Si", 0.6311, 0.8754, 0.3757], ["Si", 0.8785, 0.6238, 0.3799], ["Si", 0.0046, 0.2552, 0.3341], ["Si", 0.2522, 0.9999, 0.3364], ["Si", 0.0009, 0.7475, 0.3356], ["Si", 0.2555, 0.5039, 0.3356], ["Si", 0.4942, 0.2449, 0.3349], ["Si", 0.7496, 0.0009, 0.3328], ["Si", 0.5009, 0.7502, 0.3357], ["Si", 0.7529, 0.5029, 0.3351], ["Si", 0.125, 0.125, 0.2919], ["Si", 0.375, 0.375, 0.2919], ["Si", 0.125, 0.625, 0.2919], ["Si", 0.375, 0.875, 0.2919], ["Si", 0.625, 0.125, 0.2919], ["Si", 0.875, 0.375, 0.2919], ["Si", 0.625, 0.625, 0.2919], ["Si", 0.875, 0.875, 0.2919], ["Si", 0.0, 0.0, 0.2502], ["Si", 0.25, 0.25, 0.2502], ["Si", 0.0, 0.5, 0.2502], ["Si", 0.25, 0.75, 0.2502], ["Si", 0.5, 0.0, 0.2502], ["Si", 0.75, 0.25, 0.2502], ["Si", 0.5, 0.5, 0.2502], ["Si", 0.75, 0.75, 0.2502], ["Si", 0.125, 0.375, 0.2085], ["Si", 0.375, 0.125, 0.2085], ["Si", 0.125, 0.875, 0.2085], ["Si", 0.375, 0.625, 0.2085], ["Si", 0.625, 0.375, 0.2085], ["Si", 0.875, 0.125, 0.2085], ["Si", 0.625, 0.875, 0.2085], ["Si", 0.875, 0.625, 0.2085], ["Si", 0.0, 0.25, 0.1668], ["Si", 0.25, 0.0, 0.1668], ["Si", 0.0, 0.75, 0.1668], ["Si", 0.25, 0.5, 0.1668], ["Si", 0.5, 0.25, 0.1668], ["Si", 0.75, 0.0, 0.1668], ["Si", 0.5, 0.75, 0.1668], ["Si", 0.75, 0.5, 0.1668], ["Si", 0.125, 0.125, 0.1251], ["Si", 0.375, 0.375, 0.1251], ["Si", 0.125, 0.625, 0.1251], ["Si", 0.375, 0.875, 0.1251], ["Si", 0.625, 0.125, 0.1251], ["Si", 0.875, 0.375, 0.1251], ["Si", 0.625, 0.625, 0.1251], ["Si", 0.875, 0.875, 0.1251], ["Si", 0.9927, 0.0004, 0.0823], ["Si", 0.2558, 0.2519, 0.0824], ["Si", 0.003, 0.5004, 0.0847], ["Si", 0.2437, 0.7585, 0.0837], ["Si", 0.4933, 0.0015, 0.081], ["Si", 0.7507, 0.243, 0.0818], ["Si", 0.5025, 0.4989, 0.0817], ["Si", 0.7456, 0.7505, 0.0817], ["Si", 0.151, 0.4006, 0.0434], ["Si", 0.3751, 0.1349, 0.0364], ["Si", 0.1215, 0.8853, 0.0403], ["Si", 0.3623, 0.624, 0.0445], ["Si", 0.6357, 0.3752, 0.0398], ["Si", 0.852, 0.099, 0.0367], ["Si", 0.6037, 0.8613, 0.0393], ["Si", 0.8792, 0.6227, 0.0436], ["Si", 0.9625, 0.219, 0.9898], ["Si", 0.2001, 0.0572, 0.0013], ["Si", 0.0156, 0.7331, 0.0027], ["Si", 0.2334, 0.5363, 0.9943], ["Si", 0.5303, 0.2398, 0.9958], ["Si", 0.7001, 0.9964, 0.9934], ["Si", 0.4816, 0.7309, 0.9942], ["Si", 0.8051, 0.4592, 0.002], ["In", 0.0214, 0.101, 0.8803], ["O", 0.6538, 0.1791, 0.8569], ["O", 0.9305, 0.3635, 0.0045], ["O", 0.1645, 0.5872, 0.6446], ["Sc", 0.0894, 0.2103, 0.6018], ["In", 0.2289, 0.8697, 0.6145], ["O", 0.1262, 0.8793, 0.6708], ["O", 0.3454, 0.1782, 0.7182], ["In", 0.7959, 0.6788, 0.9351], ["O", 0.096, 0.6851, 0.8142], ["In", 0.6939, 0.3515, 0.8299], ["O", 0.2054, 0.0235, 0.863], ["In", 0.4086, 0.4134, 0.8282], ["O", 0.4337, 0.0587, 0.7951], ["O", 0.8769, 0.8866, 0.4286], ["O", 0.1145, 0.1946, 0.7795], ["O", 0.588, 0.2247, 0.7146], ["O", 0.041, 0.4643, 0.7922], ["O", 0.2891, 0.5523, 0.8428], ["O", 0.7858, 0.9276, 0.5557], ["In", 0.8834, 0.3759, 0.6658], ["Sc", 0.9563, 0.5856, 0.8415], ["In", 0.8257, 0.8362, 0.7142], ["In", 0.986, 0.8739, 0.9121], ["Sc", 0.4924, 0.0666, 0.7371], ["O", 0.5338, 0.7287, 0.5275], ["O", 0.1054, 0.1803, 0.0025], ["O", 0.7223, 0.7398, 0.463], ["O", 0.6881, 0.4129, 0.6296], ["O", 0.7409, 0.1653, 0.5161], ["O", 0.5618, 0.4151, 0.785], ["O", 0.5051, 0.3069, 0.9515], ["O", 0.0214, 0.4049, 0.7088], ["O", 0.97, 0.7013, 0.7128], ["O", 0.6605, 0.0201, 0.7649], ["In", 0.0994, 0.36, 0.5024], ["O", 0.462, 0.0284, 0.9108], ["O", 0.3522, 0.2444, 0.8509], ["In", 0.4973, 0.2071, 0.8929], ["O", 0.3803, 0.3758, 0.4288], ["Sc", 0.4101, 0.8687, 0.5115], ["O", 0.1697, 0.7848, 0.8995], ["O", 0.8231, 0.1973, 0.6737], ["O", 0.0312, 0.0689, 0.4504], ["N", 0.6728, 0.7241, 0.7098], ["O", 0.4921, 0.2704, 0.5373], ["In", 0.9822, 0.2944, 0.8225], ["O", 0.4238, 0.8098, 0.9564], ["N", 0.4188, 0.5305, 0.6097], ["O", 0.9103, 0.0098, 0.827], ["O", 0.9872, 0.0575, 0.6019], ["In", 0.5278, 0.8224, 0.6823], ["O", 0.6205, 0.1232, 0.9861], ["O", 0.5249, 0.9592, 0.467], ["O", 0.9471, 0.2252, 0.9405], ["O", 0.1303, 0.6268, 0.4339], ["O", 0.2435, 0.3029, 0.5936], ["In", 0.6828, 0.5801, 0.6647], ["O", 0.3021, 0.0238, 0.5181], ["O", 0.0568, 0.8597, 0.5115], ["Sc", 0.3294, 0.574, 0.6775], ["N", 0.195, 0.937, 0.78], ["In", 0.8267, 0.4902, 0.5817], ["N", 0.9109, 0.0061, 0.7236], ["O", 0.2115, 0.2476, 0.4668], ["O", 0.8333, 0.6409, 0.5422], ["Sc", 0.9162, 0.3964, 0.913], ["O", 0.0433, 0.517, 0.8948], ["In", 0.6328, 0.5853, 0.7556], ["In", 0.487, 0.8762, 0.806], ["In", 0.2306, 0.8385, 0.7263], ["O", 0.2567, 0.6483, 0.7314], ["O", 0.6054, 0.9973, 0.6676], ["In", 0.4715, 0.7034, 0.5885], ["O", 0.5049, 0.5262, 0.7037], ["N", 0.9293, 0.7797, 0.9637], ["O", 0.5647, 0.6131, 0.9827], ["In", 0.6362, 0.3264, 0.4964], ["Sc", 0.2034, 0.5601, 0.7859], ["O", 0.3798, 0.8375, 0.8575], ["In", 0.0205, 0.0131, 0.7754], ["Sc", 0.3062, 0.9312, 0.9113], ["O", 0.1242, 0.6361, 0.9864], ["O", 0.37, 0.7684, 0.6485], ["O", 0.9323, 0.3289, 0.5983], ["O", 0.7793, 0.314, 0.4519], ["Sc", 0.7129, 0.9241, 0.617], ["O", 0.9903, 0.4587, 0.4644], ["O", 0.3077, 0.7853, 0.5601], ["O", 0.2102, 0.0164, 0.9544], ["Sc", 0.0168, 0.6974, 0.652], ["In", 0.2126, 0.5976, 0.9002], ["In", 0.1258, 0.0476, 0.5024], ["O", 0.3053, 0.3882, 0.6847], ["O", 0.6347, 0.1318, 0.429], ["In", 0.6557, 0.9994, 0.5159], ["In", 0.7756, 0.1529, 0.7343], ["In", 0.927, 0.5402, 0.7447], ["O", 0.7705, 0.4722, 0.7142], ["O", 0.2965, 0.5116, 0.9501], ["In", 0.7042, 0.7108, 0.8418], ["N", 0.5728, 0.4939, 0.4666], ["O", 0.5129, 0.9661, 0.5561], ["In", 0.856, 0.1525, 0.5661], ["In", 0.1696, 0.2969, 0.7269], ["O", 0.6746, 0.4538, 0.5447], ["O", 0.2852, 0.7713, 0.4692], ["O", 0.4222, 0.8909, 0.7307], ["O", 0.554, 0.6995, 0.7996], ["Sc", 0.2708, 0.1172, 0.8139], ["O", 0.6256, 0.752, 0.6233], ["Sc", 0.4546, 0.3596, 0.7281], ["N", 0.6299, 0.6805, 0.9013], ["O", 0.1116, 0.1828, 0.6656], ["In", 0.401, 0.1245, 0.565], ["O", 0.2696, 0.0588, 0.6088], ["O", 0.8824, 0.7284, 0.8741], ["O", 0.8068, 0.6152, 0.7934], ["O", 0.8666, 0.8722, 0.6475], ["O", 0.8147, 0.2339, 0.7904], ["N", 0.851, 0.4217, 0.856], ["O", 0.7104, 0.1076, 0.6033], ["In", 0.9235, 0.8041, 0.5541], ["In", 0.31, 0.2083, 0.6538], ["O", 0.0467, 0.2013, 0.5352], ["Sc", 0.6643, 0.621, 0.505], ["O", 0.0698, 0.7617, 0.5923], ["In", 0.5298, 0.3879, 0.5881], ["In", 0.5803, 0.5015, 0.9296], ["In", 0.2358, 0.4928, 0.5941], ["O", 0.4784, 0.2221, 0.6227], ["Sc", 0.9913, 0.0218, 0.6643], ["In", 0.1957, 0.8337, 0.835], ["Sc", 0.7324, 0.0516, 0.8221], ["In", 0.5719, 0.8689, 0.9094], ["O", 0.6462, 0.9015, 0.8463], ["O", 0.5454, 0.4046, 0.8748], ["O", 0.1575, 0.5213, 0.5354], ["N", 0.7786, 0.4819, 0.9505], ["O", 0.8802, 0.5694, 0.6382], ["O", 0.3071, 0.3996, 0.7693], ["In", 0.1687, 0.7092, 0.5224], ["O", 0.7151, 0.9314, 0.9492], ["Sc", 0.6387, 0.179, 0.6529]]}, "definitions": "The barrier for holes is the channel's valence edge less the insulator's, and that for electrons is the insulator's conduction edge less the channel's. By our own rule, the glass's valence edge passes over one filled level for every 20 anions, which in oxides usually puts it 0.2 to 0.7 eV under the highest, and with nitrogen can put it further. Its conduction edge passes over up to as many empty levels that are spread over fewer than ten atoms.", "notes_on_the_results": {"why_null": "Most of this design's stacks have no gap, so charge can cross their interfaces and pin the line-up. The mean barriers are left null, as are those of each stack with no gap."}, "run_times": ["r²SCAN and HSE06 on the channel's crystal in our DFT code (8 atoms): 26 s on 16 vCPUs (Intel Xeon).", "melt, quench and vibrations of the glass with PET-MAD, 6 runs (114 atoms): 2,376 to 3,893 s each on 4 vCPUs (AMD EPYC).", "r²SCAN relaxation of the glass in our DFT code, 6 runs (114 atoms): 214 to 729 s each on 16 vCPUs (AMD EPYC, Intel Xeon).", "levels of the glass in our DFT code, once with HSE06 and twice with dielectric-dependent PBE0, 6 runs (114 atoms): 359 to 646 s each on 16 vCPUs (AMD EPYC).", "melt and quench of the insulator on the channel with PET-MAD, 10 runs (232 atoms): 570 to 1,318 s each on 16 vCPUs (AMD EPYC, Intel Xeon).", "r²SCAN relaxation of the stack in our DFT code, 10 runs (232 atoms): 145 to 749 s each on 16 vCPUs (AMD EPYC, Intel Xeon)."]}